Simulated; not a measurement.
{"material": "amorphous Al₀.₈Nd₀.₂O₁.₅ on 4H-SiC", "family": "amorphous insulators on GaN and silicon carbide", "design": {"channel": "4H-SiC", "host": "Al", "guest": "Nd", "share": 0.2, "nitrogen": 0}, "what": "one periodic stack of amorphous Al₀.₈Nd₀.₂O₁.₅ and 4H-SiC(0001), with two interfaces", "formula": "Al35Nd9C120H24O78Si120", "method": "Quenched from the melt with the learned potential PET-MAD, and partly relaxed in r²SCAN (our DFT code) with the channel's inner planes held. The barriers use this stack's line-up, HSE06 edges for the channel, and dielectric-dependent PBE0 edges for the vibrating glass. The channel is two mirrored halves, whose backs are capped with hydrogen and face each other across a gap.", "check_against_measurements": {"summary": "Barriers for holes were compared with 18 photoemission values from three groups, mostly of simple oxides on GaN. A change of insulator within one group's values was 0.63 eV off, against 1.03 eV for predicting no change, but among the metal oxides alone it was hardly better than predicting no change. Barriers for electrons failed the same check (1.6 eV off, no better than no change), and oxynitrides, the interface's own dipole and the other properties are unchecked.", "properties": {"barrier for holes": {"bar": "missed, with an error in a change of 0.63 eV, where 0.5 was allowed and predicting no change gives 1.03", "least_change_taken_as_resolved": "0.65 eV"}}, "failed": {"barrier for electrons": "an error in a change of 1.63 eV, against a bar of 0.50 and 1.60 for predicting no change"}}, "known_limit": "Against 12 measured cases on GaN and SiC, ten of this method's conduction edges were within about 0.8 eV, as often high as low. MgO's was about 3 eV too low, and that of an oxide of Al and Ti 1.5 eV too high. So a change in the barrier for electrons between insulators was no better than predicting none. Where our DFT code holds a lanthanide's 4f shell in the core, it uses pslibrary's PAW files with an added f projector. That projector was set by agreement with VASP, so a repeat in VASP isn't wholly independent.", "caveats": ["The learned potential treated Nd as La. DFT has Nd with its 4f shell in the core, so the edges leave out any 4f levels.", "By our own rule, a cell is partly crystallised if its cations' strongest Bragg peak is over half a perfect crystal's. Glassy ones have 0.15 to 0.4 of it, and some lie between.", "The hybrid's gaps of these glasses can miss those of real films by about 2 eV either way. Silica's is 9.9 eV against a measured 8.9 (Afanas'ev and Stesmans, 2000), and MgO's barriers on GaN are 2.3 eV for holes and 0.1 for electrons, against a measured 1.2 and 2.8 (Supardan and colleagues, 2019)."], "against_photoemission": "This very pair wasn't compared. In the check's Al₂O₃ on 4H-SiC, the insulator's conduction edge over the channel's valence edge is 0.82 eV below one group's measured value, and the barrier for holes is 0.71 eV above one group's measured value. This design may miss by another amount.", "quench_ps": 13.8, "partly_crystallised": false, "strongest_bragg_peak_of_the_cations": 0.233, "barriers_ev": {"electrons": 1.048, "holes": 2.539}, "r2scan_gap_at_one_k_point_ev": 2.97, "largest_force_left_ev_angstrom": 0.35, "structure_from_learned_potential": {"lattice_angstrom": [[9.228, 5.328, 0.0], [-9.228, 5.328, 0.0], [0.0, 0.0, 45.784]], "sites_fractional": [["Si", 0.0029, 0.5042, 0.5974], ["Si", 0.1657, 0.8381, 0.5979], ["Si", 0.9967, 0.0014, 0.5997], ["Si", 0.1693, 0.3353, 0.5972], ["Si", 0.3278, 0.6679, 0.5978], ["Si", 0.3363, 0.1724, 0.5991], ["Si", 0.4994, 0.5021, 0.597], ["Si", 0.6566, 0.8284, 0.5998], ["Si", 0.5022, 0.0098, 0.5997], ["Si", 0.6703, 0.339, 0.5978], ["Si", 0.837, 0.6733, 0.5997], ["Si", 0.8361, 0.1783, 0.5985], ["C", 0.1658, 0.6716, 0.5841], ["C", 0.3345, 0.0048, 0.5854], ["C", 0.1662, 0.1669, 0.5855], ["C", 0.3337, 0.504, 0.5838], ["C", 0.4964, 0.8372, 0.586], ["C", 0.5018, 0.3368, 0.5844], ["C", 0.6676, 0.6694, 0.5854], ["C", 0.828, 0.0017, 0.5873], ["C", 0.6677, 0.1711, 0.5843], ["C", 0.8359, 0.5056, 0.5851], ["C", 1.0, 0.8382, 0.5844], ["C", 0.0037, 0.3375, 0.5839], ["Si", 0.1664, 0.6675, 0.5431], ["Si", 0.3336, 0.001, 0.5438], ["Si", 0.1665, 0.1661, 0.5438], ["Si", 0.3332, 0.5007, 0.543], ["Si", 0.4995, 0.8343, 0.544], ["Si", 0.5003, 0.3336, 0.5433], ["Si", 0.6672, 0.6674, 0.5438], ["Si", 0.832, 0.9999, 0.5445], ["Si", 0.6666, 0.167, 0.5434], ["Si", 0.8338, 0.5012, 0.5437], ["Si", 0.9999, 0.8341, 0.5436], ["Si", 0.0005, 0.3338, 0.5431], ["C", 0.1667, 0.5, 0.5299], ["C", 0.3333, 0.8333, 0.5299], ["C", 0.1667, 1.0, 0.5299], ["C", 0.3333, 0.3333, 0.5299], ["C", 0.5, 0.6667, 0.5299], ["C", 0.5, 0.1667, 0.5299], ["C", 0.6667, 0.5, 0.5299], ["C", 0.8333, 0.8333, 0.5299], ["C", 0.6667, 1.0, 0.5299], ["C", 0.8333, 0.3333, 0.5299], ["C", 0.0, 0.6667, 0.5299], ["C", 0.0, 0.1667, 0.5299], ["Si", 0.1667, 0.5, 0.4886], ["Si", 0.3333, 0.8333, 0.4886], ["Si", 0.1667, 1.0, 0.4886], ["Si", 0.3333, 0.3333, 0.4886], ["Si", 0.5, 0.6667, 0.4886], ["Si", 0.5, 0.1667, 0.4886], ["Si", 0.6667, 0.5, 0.4886], ["Si", 0.8333, 0.8333, 0.4886], ["Si", 0.6667, 1.0, 0.4886], ["Si", 0.8333, 0.3333, 0.4886], ["Si", 0.0, 0.6667, 0.4886], ["Si", 0.0, 0.1667, 0.4886], ["C", 0.1667, 0.6667, 0.4748], ["C", 0.3333, 0.0, 0.4748], ["C", 0.1667, 0.1667, 0.4748], ["C", 0.3333, 0.5, 0.4748], ["C", 0.5, 0.8333, 0.4748], ["C", 0.5, 0.3333, 0.4748], ["C", 0.6667, 0.6667, 0.4748], ["C", 0.8333, 0.0, 0.4748], ["C", 0.6667, 0.1667, 0.4748], ["C", 0.8333, 0.5, 0.4748], ["C", 0.0, 0.8333, 0.4748], ["C", 0.0, 0.3333, 0.4748], ["Si", 0.1667, 0.6667, 0.4336], ["Si", 0.3333, 0.0, 0.4336], ["Si", 0.1667, 0.1667, 0.4336], ["Si", 0.3333, 0.5, 0.4336], ["Si", 0.5, 0.8333, 0.4336], ["Si", 0.5, 0.3333, 0.4336], ["Si", 0.6667, 0.6667, 0.4336], ["Si", 0.8333, 0.0, 0.4336], ["Si", 0.6667, 0.1667, 0.4336], ["Si", 0.8333, 0.5, 0.4336], ["Si", 0.0, 0.8333, 0.4336], ["Si", 0.0, 0.3333, 0.4336], ["C", 1.0, 0.5, 0.4199], ["C", 0.1667, 0.8333, 0.4199], ["C", 0.0, 0.0, 0.4199], ["C", 0.1667, 0.3333, 0.4199], ["C", 0.3333, 0.6667, 0.4199], ["C", 0.3333, 0.1667, 0.4199], ["C", 0.5, 0.5, 0.4199], ["C", 0.6667, 0.8333, 0.4199], ["C", 0.5, 1.0, 0.4199], ["C", 0.6667, 0.3333, 0.4199], ["C", 0.8333, 0.6667, 0.4199], ["C", 0.8333, 0.1667, 0.4199], ["Si", 1.0, 0.5, 0.3786], ["Si", 0.1667, 0.8333, 0.3786], ["Si", 0.0, 0.0, 0.3786], ["Si", 0.1667, 0.3333, 0.3786], ["Si", 0.3333, 0.6667, 0.3786], ["Si", 0.3333, 0.1667, 0.3786], ["Si", 0.5, 0.5, 0.3786], ["Si", 0.6667, 0.8333, 0.3786], ["Si", 0.5, 1.0, 0.3786], ["Si", 0.6667, 0.3333, 0.3786], ["Si", 0.8333, 0.6667, 0.3786], ["Si", 0.8333, 0.1667, 0.3786], ["C", 0.1667, 0.6667, 0.3648], ["C", 0.3333, 0.0, 0.3648], ["C", 0.1667, 0.1667, 0.3648], ["C", 0.3333, 0.5, 0.3648], ["C", 0.5, 0.8333, 0.3648], ["C", 0.5, 0.3333, 0.3648], ["C", 0.6667, 0.6667, 0.3648], ["C", 0.8333, 0.0, 0.3648], ["C", 0.6667, 0.1667, 0.3648], ["C", 0.8333, 0.5, 0.3648], ["C", 0.0, 0.8333, 0.3648], ["C", 0.0, 0.3333, 0.3648], ["H", 0.1667, 0.6667, 0.3414], ["H", 0.3333, 0.0, 0.3414], ["H", 0.1667, 0.1667, 0.3414], ["H", 0.3333, 0.5, 0.3414], ["H", 0.5, 0.8333, 0.3414], ["H", 0.5, 0.3333, 0.3414], ["H", 0.6667, 0.6667, 0.3414], ["H", 0.8333, 0.0, 0.3414], ["H", 0.6667, 0.1667, 0.3414], ["H", 0.8333, 0.5, 0.3414], ["H", 0.0, 0.8333, 0.3414], ["H", 0.0, 0.3333, 0.3414], ["Si", 0.0063, 0.4999, 0.9995], ["Si", 0.1725, 0.8365, 0.9994], ["Si", 1.0, 0.9992, 0.0009], ["Si", 0.1698, 0.3386, 0.0004], ["Si", 0.3391, 0.6668, 0.0006], ["Si", 0.3389, 0.1716, 0.9995], ["Si", 0.5085, 0.5093, 0.9988], ["Si", 0.6705, 0.8374, 0.0038], ["Si", 0.5004, 0.0004, 0.9998], ["Si", 0.668, 0.3323, 0.9999], ["Si", 0.8448, 0.6682, 0.9993], ["Si", 0.834, 0.1627, 0.999], ["C", 0.1714, 0.6681, 0.0133], ["C", 0.3359, 0.0032, 0.0135], ["C", 0.1697, 0.1691, 0.0125], ["C", 0.3392, 0.5022, 0.0139], ["C", 0.5, 0.8347, 0.0144], ["C", 0.5037, 0.3391, 0.0131], ["C", 0.6754, 0.6696, 0.0136], ["C", 0.8371, 0.002, 0.0155], ["C", 0.6678, 0.1654, 0.0131], ["C", 0.8376, 0.4986, 0.013], ["C", 0.0061, 0.8352, 0.0136], ["C", 0.0004, 0.3326, 0.0133], ["Si", 0.1674, 0.6669, 0.0549], ["Si", 0.3336, 0.0005, 0.0549], ["Si", 0.1673, 0.1672, 0.0546], ["Si", 0.3345, 0.5003, 0.0551], ["Si", 0.4993, 0.8337, 0.0555], ["Si", 0.5004, 0.3346, 0.0547], ["Si", 0.6685, 0.6665, 0.0551], ["Si", 0.8342, 0.0008, 0.0558], ["Si", 0.6668, 0.1663, 0.0547], ["Si", 0.8341, 0.4995, 0.0547], ["Si", 0.0009, 0.8334, 0.055], ["Si", 0.9995, 0.3332, 0.0548], ["C", 0.1667, 0.5, 0.0686], ["C", 0.3333, 0.8333, 0.0686], ["C", 0.1667, 1.0, 0.0686], ["C", 0.3333, 0.3333, 0.0686], ["C", 0.5, 0.6667, 0.0686], ["C", 0.5, 0.1667, 0.0686], ["C", 0.6667, 0.5, 0.0686], ["C", 0.8333, 0.8333, 0.0686], ["C", 0.6667, 1.0, 0.0686], ["C", 0.8333, 0.3333, 0.0686], ["C", 0.0, 0.6667, 0.0686], ["C", 0.0, 0.1667, 0.0686], ["Si", 0.1667, 0.5, 0.11], ["Si", 0.3333, 0.8333, 0.11], ["Si", 0.1667, 1.0, 0.11], ["Si", 0.3333, 0.3333, 0.11], ["Si", 0.5, 0.6667, 0.11], ["Si", 0.5, 0.1667, 0.11], ["Si", 0.6667, 0.5, 0.11], ["Si", 0.8333, 0.8333, 0.11], ["Si", 0.6667, 1.0, 0.11], ["Si", 0.8333, 0.3333, 0.11], ["Si", 0.0, 0.6667, 0.11], ["Si", 0.0, 0.1667, 0.11], ["C", 0.1667, 0.6667, 0.1238], ["C", 0.3333, 0.0, 0.1238], ["C", 0.1667, 0.1667, 0.1238], ["C", 0.3333, 0.5, 0.1238], ["C", 0.5, 0.8333, 0.1238], ["C", 0.5, 0.3333, 0.1238], ["C", 0.6667, 0.6667, 0.1238], ["C", 0.8333, 0.0, 0.1238], ["C", 0.6667, 0.1667, 0.1238], ["C", 0.8333, 0.5, 0.1238], ["C", 0.0, 0.8333, 0.1238], ["C", 0.0, 0.3333, 0.1238], ["Si", 0.1667, 0.6667, 0.165], ["Si", 0.3333, 0.0, 0.165], ["Si", 0.1667, 0.1667, 0.165], ["Si", 0.3333, 0.5, 0.165], ["Si", 0.5, 0.8333, 0.165], ["Si", 0.5, 0.3333, 0.165], ["Si", 0.6667, 0.6667, 0.165], ["Si", 0.8333, 0.0, 0.165], ["Si", 0.6667, 0.1667, 0.165], ["Si", 0.8333, 0.5, 0.165], ["Si", 0.0, 0.8333, 0.165], ["Si", 0.0, 0.3333, 0.165], ["C", 1.0, 0.5, 0.1786], ["C", 0.1667, 0.8333, 0.1786], ["C", 0.0, 0.0, 0.1786], ["C", 0.1667, 0.3333, 0.1786], ["C", 0.3333, 0.6667, 0.1786], ["C", 0.3333, 0.1667, 0.1786], ["C", 0.5, 0.5, 0.1786], ["C", 0.6667, 0.8333, 0.1786], ["C", 0.5, 1.0, 0.1786], ["C", 0.6667, 0.3333, 0.1786], ["C", 0.8333, 0.6667, 0.1786], ["C", 0.8333, 0.1667, 0.1786], ["Si", 1.0, 0.5, 0.22], ["Si", 0.1667, 0.8333, 0.22], ["Si", 0.0, 0.0, 0.22], ["Si", 0.1667, 0.3333, 0.22], ["Si", 0.3333, 0.6667, 0.22], ["Si", 0.3333, 0.1667, 0.22], ["Si", 0.5, 0.5, 0.22], ["Si", 0.6667, 0.8333, 0.22], ["Si", 0.5, 1.0, 0.22], ["Si", 0.6667, 0.3333, 0.22], ["Si", 0.8333, 0.6667, 0.22], ["Si", 0.8333, 0.1667, 0.22], ["C", 0.1667, 0.6667, 0.2338], ["C", 0.3333, 0.0, 0.2338], ["C", 0.1667, 0.1667, 0.2338], ["C", 0.3333, 0.5, 0.2338], ["C", 0.5, 0.8333, 0.2338], ["C", 0.5, 0.3333, 0.2338], ["C", 0.6667, 0.6667, 0.2338], ["C", 0.8333, 0.0, 0.2338], ["C", 0.6667, 0.1667, 0.2338], ["C", 0.8333, 0.5, 0.2338], ["C", 0.0, 0.8333, 0.2338], ["C", 0.0, 0.3333, 0.2338], ["H", 0.1667, 0.6667, 0.2571], ["H", 0.3333, 0.0, 0.2571], ["H", 0.1667, 0.1667, 0.2571], ["H", 0.3333, 0.5, 0.2571], ["H", 0.5, 0.8333, 0.2571], ["H", 0.5, 0.3333, 0.2571], ["H", 0.6667, 0.6667, 0.2571], ["H", 0.8333, 0.0, 0.2571], ["H", 0.6667, 0.1667, 0.2571], ["H", 0.8333, 0.5, 0.2571], ["H", 0.0, 0.8333, 0.2571], ["H", 0.0, 0.3333, 0.2571], ["O", 0.9445, 0.5372, 0.7882], ["O", 0.0126, 0.4971, 0.6331], ["Al", 0.35, 0.4482, 0.8884], ["O", 0.3393, 0.2699, 0.8888], ["O", 0.5496, 0.9066, 0.6981], ["Nd", 0.3323, 0.8415, 0.6714], ["Al", 0.3383, 0.5296, 0.7616], ["O", 0.3138, 0.5254, 0.8], ["O", 0.022, 0.3943, 0.679], ["O", 0.8078, 0.565, 0.8378], ["Al", 0.876, 0.9016, 0.8959], ["O", 0.0765, 0.8968, 0.6869], ["O", 0.7077, 0.2738, 0.8111], ["O", 0.1847, 0.1295, 0.7949], ["Al", 0.3435, 0.3414, 0.6581], ["Al", 0.2776, 0.194, 0.7618], ["Al", 0.4032, 0.653, 0.8301], ["Al", 0.8956, 0.6596, 0.7728], ["O", 0.8287, 0.1371, 0.9641], ["O", 0.1853, 0.3428, 0.6332], ["O", 0.3067, 0.6549, 0.6338], ["O", 0.4869, 0.1092, 0.8567], ["O", 0.9719, 0.8486, 0.7705], ["O", 0.5089, 0.5989, 0.9034], ["O", 0.8703, 0.3601, 0.7351], ["O", 0.2427, 0.3343, 0.7526], ["Al", 0.7306, 0.8812, 0.8324], ["O", 0.9514, 0.663, 0.7358], ["Al", 0.5408, 0.706, 0.9435], ["O", 0.1536, 0.5224, 0.7507], ["O", 0.9217, 0.602, 0.9116], ["O", 0.1158, 0.8612, 0.8224], ["Nd", 0.7567, 0.0172, 0.6673], ["O", 0.6815, 0.4563, 0.7237], ["Al", 0.1689, 0.4801, 0.6531], ["O", 0.9877, 0.9877, 0.6356], ["Nd", 0.5899, 0.1554, 0.7266], ["O", 0.6497, 0.3182, 0.9645], ["O", 0.6207, 0.8008, 0.6358], ["Nd", 0.0619, 0.2674, 0.7157], ["O", 0.5104, 0.3553, 0.6751], ["Al", 0.8656, 0.5005, 0.7165], ["O", 0.8369, 0.5109, 0.6793], ["Al", 0.8633, 0.4452, 0.8224], ["Al", 0.1899, 0.5193, 0.942], ["Al", 0.649, 0.5483, 0.8199], ["O", 0.3933, 0.0787, 0.6862], ["O", 0.4132, 0.7287, 0.7533], ["O", 0.3369, 0.7812, 0.8199], ["O", 0.6698, 0.0559, 0.7606], ["Al", 0.3545, 0.8584, 0.9343], ["O", 0.1733, 0.3601, 0.965], ["O", 0.8456, 0.2086, 0.6337], ["Nd", 0.134, 0.3244, 0.8236], ["Al", 0.4321, 0.1627, 0.8889], ["O", 0.1971, 0.6855, 0.9225], ["O", 0.9284, 0.0651, 0.9144], ["O", 0.3522, 0.6614, 0.9637], ["Al", 0.1045, 0.8512, 0.736], ["O", 0.905, 0.9718, 0.8194], ["O", 0.2028, 0.0504, 0.734], ["O", 0.6645, 0.0004, 0.8216], ["O", 0.43, 0.0416, 0.8057], ["Al", 0.5791, 0.454, 0.7543], ["Nd", 0.6924, 0.516, 0.9262], ["Al", 0.8239, 0.9817, 0.9472], ["Al", 0.251, 0.7153, 0.7458], ["O", 0.6934, 0.2188, 0.6795], ["O", 0.4833, 0.0005, 0.9633], ["O", 0.468, 0.266, 0.7592], ["O", 0.5272, 0.5442, 0.9628], ["O", 0.3573, 0.1951, 0.6348], ["O", 0.2133, 0.4215, 0.913], ["Nd", 0.6468, 0.8306, 0.7355], ["Al", 0.2631, 0.8766, 0.8024], ["O", 0.6803, 0.3375, 0.6335], ["O", 0.7092, 0.562, 0.782], ["O", 0.6019, 0.6912, 0.8235], ["O", 0.5738, 0.273, 0.9125], ["O", 0.873, 0.6612, 0.9641], ["Nd", 0.0485, 0.7024, 0.8686], ["Al", 0.0416, 0.955, 0.8032], ["O", 0.6467, 0.6646, 0.6853], ["O", 0.8538, 0.6925, 0.6351], ["O", 0.2137, 0.7846, 0.7148], ["O", 0.5053, 0.031, 0.6357], ["Al", 0.5277, 0.2042, 0.6578], ["O", 0.1756, 0.829, 0.9632], ["Al", 0.4995, 0.1638, 0.9449], ["O", 0.4879, 0.4992, 0.6328], ["Al", 0.5226, 0.2153, 0.8222], ["O", 0.8605, 0.0412, 0.7109], ["O", 0.2041, 0.8227, 0.7671], ["O", 0.9832, 0.9944, 0.9653], ["Al", 0.5719, 0.7839, 0.8899], ["O", 0.3196, 0.5008, 0.8546], ["O", 0.367, 0.0176, 0.9159], ["Al", 0.8516, 0.3669, 0.6575], ["Al", 0.0064, 0.844, 0.6512], ["O", 0.7411, 0.8695, 0.8704], ["O", 0.0045, 0.4471, 0.8413], ["O", 0.2128, 0.2197, 0.6843], ["Al", 0.5164, 0.6386, 0.6584], ["O", 0.017, 0.8768, 0.8865], ["O", 0.6637, 0.8484, 0.9684], ["O", 0.1572, 0.8402, 0.6339], ["O", 0.3515, 0.176, 0.9634], ["Al", 0.2258, 0.0713, 0.6948], ["Al", 0.6669, 0.5106, 0.6861], ["Al", 0.4869, 0.9499, 0.8368], ["O", 0.5092, 0.5643, 0.7478], ["Al", 0.7458, 0.1401, 0.7939], ["O", 0.5099, 0.37, 0.825], ["Al", 0.0337, 0.6691, 0.9432], ["Al", 0.9797, 0.422, 0.7665], ["O", 0.9373, 0.2679, 0.7877], ["Nd", 0.1641, 0.1816, 0.9306], ["O", 0.3371, 0.5157, 0.6741], ["O", 0.033, 0.5155, 0.9629], ["O", 0.5013, 0.8276, 0.9211], ["O", 0.4817, 0.8061, 0.8599], ["O", 0.7385, 0.8015, 0.9235]]}, "structure_after_r2scan": {"lattice_angstrom": [[9.228, 5.328, 0.0], [-9.228, 5.328, 0.0], [0.0, 0.0, 45.784]], "sites_fractional": [["Si", 0.0006, 0.501, 0.5979], ["Si", 0.1628, 0.8354, 0.597], ["Si", 0.9941, 0.9994, 0.5993], ["Si", 0.1665, 0.3322, 0.5973], ["Si", 0.3267, 0.665, 0.5987], ["Si", 0.3337, 0.1696, 0.5992], ["Si", 0.4964, 0.5012, 0.5989], ["Si", 0.6569, 0.826, 0.5994], ["Si", 0.4981, 0.0046, 0.5996], ["Si", 0.6665, 0.335, 0.5981], ["Si", 0.8335, 0.6694, 0.5995], ["Si", 0.833, 0.1746, 0.5981], ["C", 0.1644, 0.6685, 0.5846], ["C", 0.3322, 0.0023, 0.5852], ["C", 0.1644, 0.1647, 0.5855], ["C", 0.3315, 0.5016, 0.5844], ["C", 0.4947, 0.8341, 0.5861], ["C", 0.4994, 0.3358, 0.5852], ["C", 0.6648, 0.6656, 0.5854], ["C", 0.8267, 0.0001, 0.5867], ["C", 0.6641, 0.1677, 0.5844], ["C", 0.8334, 0.5019, 0.5855], ["C", 0.997, 0.8354, 0.5841], ["C", 0.0014, 0.3352, 0.5839], ["Si", 0.1663, 0.6667, 0.5434], ["Si", 0.3334, 0.0008, 0.5438], ["Si", 0.1663, 0.1658, 0.5439], ["Si", 0.3332, 0.5006, 0.5435], ["Si", 0.4989, 0.8335, 0.5442], ["Si", 0.5, 0.334, 0.5438], ["Si", 0.6664, 0.6662, 0.544], ["Si", 0.8317, 0.9996, 0.5443], ["Si", 0.6658, 0.1663, 0.5435], ["Si", 0.8334, 0.5005, 0.5439], ["Si", 0.9993, 0.8337, 0.5434], ["Si", 0.0003, 0.3336, 0.5432], ["C", 0.1667, 0.5, 0.5299], ["C", 0.3333, 0.8333, 0.5299], ["C", 0.1667, 1.0, 0.5299], ["C", 0.3333, 0.3333, 0.5299], ["C", 0.5, 0.6667, 0.5299], ["C", 0.5, 0.1667, 0.5299], ["C", 0.6667, 0.5, 0.5299], ["C", 0.8333, 0.8333, 0.5299], ["C", 0.6667, 1.0, 0.5299], ["C", 0.8333, 0.3333, 0.5299], ["C", 0.0, 0.6667, 0.5299], ["C", 0.0, 0.1667, 0.5299], ["Si", 0.1667, 0.5, 0.4886], ["Si", 0.3333, 0.8333, 0.4886], ["Si", 0.1667, 1.0, 0.4886], ["Si", 0.3333, 0.3333, 0.4886], ["Si", 0.5, 0.6667, 0.4886], ["Si", 0.5, 0.1667, 0.4886], ["Si", 0.6667, 0.5, 0.4886], ["Si", 0.8333, 0.8333, 0.4886], ["Si", 0.6667, 1.0, 0.4886], ["Si", 0.8333, 0.3333, 0.4886], ["Si", 0.0, 0.6667, 0.4886], ["Si", 0.0, 0.1667, 0.4886], ["C", 0.1667, 0.6667, 0.4748], ["C", 0.3333, 0.0, 0.4748], ["C", 0.1667, 0.1667, 0.4748], ["C", 0.3333, 0.5, 0.4748], ["C", 0.5, 0.8333, 0.4748], ["C", 0.5, 0.3333, 0.4748], ["C", 0.6667, 0.6667, 0.4748], ["C", 0.8333, 0.0, 0.4748], ["C", 0.6667, 0.1667, 0.4748], ["C", 0.8333, 0.5, 0.4748], ["C", 0.0, 0.8333, 0.4748], ["C", 0.0, 0.3333, 0.4748], ["Si", 0.1667, 0.6667, 0.4336], ["Si", 0.3333, 0.0, 0.4336], ["Si", 0.1667, 0.1667, 0.4336], ["Si", 0.3333, 0.5, 0.4336], ["Si", 0.5, 0.8333, 0.4336], ["Si", 0.5, 0.3333, 0.4336], ["Si", 0.6667, 0.6667, 0.4336], ["Si", 0.8333, 0.0, 0.4336], ["Si", 0.6667, 0.1667, 0.4336], ["Si", 0.8333, 0.5, 0.4336], ["Si", 0.0, 0.8333, 0.4336], ["Si", 0.0, 0.3333, 0.4336], ["C", 1.0, 0.5, 0.4199], ["C", 0.1667, 0.8333, 0.4199], ["C", 0.0, 0.0, 0.4199], ["C", 0.1667, 0.3333, 0.4199], ["C", 0.3333, 0.6667, 0.4199], ["C", 0.3333, 0.1667, 0.4199], ["C", 0.5, 0.5, 0.4199], ["C", 0.6667, 0.8333, 0.4199], ["C", 0.5, 1.0, 0.4199], ["C", 0.6667, 0.3333, 0.4199], ["C", 0.8333, 0.6667, 0.4199], ["C", 0.8333, 0.1667, 0.4199], ["Si", 1.0, 0.5, 0.3786], ["Si", 0.1667, 0.8333, 0.3786], ["Si", 0.0, 0.0, 0.3786], ["Si", 0.1667, 0.3333, 0.3786], ["Si", 0.3333, 0.6667, 0.3786], ["Si", 0.3333, 0.1667, 0.3786], ["Si", 0.5, 0.5, 0.3786], ["Si", 0.6667, 0.8333, 0.3786], ["Si", 0.5, 1.0, 0.3786], ["Si", 0.6667, 0.3333, 0.3786], ["Si", 0.8333, 0.6667, 0.3786], ["Si", 0.8333, 0.1667, 0.3786], ["C", 0.1667, 0.6667, 0.3648], ["C", 0.3333, 0.0, 0.3648], ["C", 0.1667, 0.1667, 0.3648], ["C", 0.3333, 0.5, 0.3648], ["C", 0.5, 0.8333, 0.3648], ["C", 0.5, 0.3333, 0.3648], ["C", 0.6667, 0.6667, 0.3648], ["C", 0.8333, 0.0, 0.3648], ["C", 0.6667, 0.1667, 0.3648], ["C", 0.8333, 0.5, 0.3648], ["C", 0.0, 0.8333, 0.3648], ["C", 0.0, 0.3333, 0.3648], ["H", 0.1667, 0.6667, 0.3414], ["H", 0.3333, 0.0, 0.3414], ["H", 0.1667, 0.1667, 0.3414], ["H", 0.3333, 0.5, 0.3414], ["H", 0.5, 0.8333, 0.3414], ["H", 0.5, 0.3333, 0.3414], ["H", 0.6667, 0.6667, 0.3414], ["H", 0.8333, 0.0, 0.3414], ["H", 0.6667, 0.1667, 0.3414], ["H", 0.8333, 0.5, 0.3414], ["H", 0.0, 0.8333, 0.3414], ["H", 0.0, 0.3333, 0.3414], ["Si", 0.0047, 0.4974, 0.9996], ["Si", 0.1702, 0.8327, 0.999], ["Si", 0.9996, 0.9973, 0.001], ["Si", 0.1683, 0.336, 0.0005], ["Si", 0.3366, 0.6648, 0.001], ["Si", 0.3362, 0.1684, 0.9993], ["Si", 0.5064, 0.5074, 0.9991], ["Si", 0.6705, 0.8369, 0.004], ["Si", 0.4994, 0.9979, 0.9998], ["Si", 0.6656, 0.3297, 0.9995], ["Si", 0.8425, 0.6653, 0.999], ["Si", 0.834, 0.1621, 0.999], ["C", 0.1697, 0.6661, 0.0135], ["C", 0.3344, 0.0005, 0.0132], ["C", 0.1686, 0.1672, 0.0127], ["C", 0.3375, 0.5003, 0.014], ["C", 0.4994, 0.8327, 0.0144], ["C", 0.5018, 0.3368, 0.0129], ["C", 0.6742, 0.6685, 0.0135], ["C", 0.8368, 0.001, 0.0156], ["C", 0.6672, 0.164, 0.0129], ["C", 0.8355, 0.496, 0.0128], ["C", 0.0045, 0.8327, 0.0134], ["C", 0.9997, 0.331, 0.0135], ["Si", 0.1671, 0.6665, 0.0548], ["Si", 0.3331, 0.9999, 0.0547], ["Si", 0.1672, 0.1668, 0.0546], ["Si", 0.3342, 0.4999, 0.0551], ["Si", 0.499, 0.8334, 0.0555], ["Si", 0.5, 0.3343, 0.0545], ["Si", 0.6685, 0.6664, 0.055], ["Si", 0.8342, 0.0006, 0.0558], ["Si", 0.6668, 0.1661, 0.0545], ["Si", 0.8336, 0.4988, 0.0545], ["Si", 0.0007, 0.8329, 0.0547], ["Si", 0.9992, 0.3327, 0.0548], ["C", 0.1667, 0.5, 0.0686], ["C", 0.3333, 0.8333, 0.0686], ["C", 0.1667, 1.0, 0.0686], ["C", 0.3333, 0.3333, 0.0686], ["C", 0.5, 0.6667, 0.0686], ["C", 0.5, 0.1667, 0.0686], ["C", 0.6667, 0.5, 0.0686], ["C", 0.8333, 0.8333, 0.0686], ["C", 0.6667, 1.0, 0.0686], ["C", 0.8333, 0.3333, 0.0686], ["C", 0.0, 0.6667, 0.0686], ["C", 0.0, 0.1667, 0.0686], ["Si", 0.1667, 0.5, 0.11], ["Si", 0.3333, 0.8333, 0.11], ["Si", 0.1667, 1.0, 0.11], ["Si", 0.3333, 0.3333, 0.11], ["Si", 0.5, 0.6667, 0.11], ["Si", 0.5, 0.1667, 0.11], ["Si", 0.6667, 0.5, 0.11], ["Si", 0.8333, 0.8333, 0.11], ["Si", 0.6667, 1.0, 0.11], ["Si", 0.8333, 0.3333, 0.11], ["Si", 0.0, 0.6667, 0.11], ["Si", 0.0, 0.1667, 0.11], ["C", 0.1667, 0.6667, 0.1238], ["C", 0.3333, 0.0, 0.1238], ["C", 0.1667, 0.1667, 0.1238], ["C", 0.3333, 0.5, 0.1238], ["C", 0.5, 0.8333, 0.1238], ["C", 0.5, 0.3333, 0.1238], ["C", 0.6667, 0.6667, 0.1238], ["C", 0.8333, 0.0, 0.1238], ["C", 0.6667, 0.1667, 0.1238], ["C", 0.8333, 0.5, 0.1238], ["C", 0.0, 0.8333, 0.1238], ["C", 0.0, 0.3333, 0.1238], ["Si", 0.1667, 0.6667, 0.165], ["Si", 0.3333, 0.0, 0.165], ["Si", 0.1667, 0.1667, 0.165], ["Si", 0.3333, 0.5, 0.165], ["Si", 0.5, 0.8333, 0.165], ["Si", 0.5, 0.3333, 0.165], ["Si", 0.6667, 0.6667, 0.165], ["Si", 0.8333, 0.0, 0.165], ["Si", 0.6667, 0.1667, 0.165], ["Si", 0.8333, 0.5, 0.165], ["Si", 0.0, 0.8333, 0.165], ["Si", 0.0, 0.3333, 0.165], ["C", 1.0, 0.5, 0.1786], ["C", 0.1667, 0.8333, 0.1786], ["C", 0.0, 0.0, 0.1786], ["C", 0.1667, 0.3333, 0.1786], ["C", 0.3333, 0.6667, 0.1786], ["C", 0.3333, 0.1667, 0.1786], ["C", 0.5, 0.5, 0.1786], ["C", 0.6667, 0.8333, 0.1786], ["C", 0.5, 1.0, 0.1786], ["C", 0.6667, 0.3333, 0.1786], ["C", 0.8333, 0.6667, 0.1786], ["C", 0.8333, 0.1667, 0.1786], ["Si", 1.0, 0.5, 0.22], ["Si", 0.1667, 0.8333, 0.22], ["Si", 0.0, 0.0, 0.22], ["Si", 0.1667, 0.3333, 0.22], ["Si", 0.3333, 0.6667, 0.22], ["Si", 0.3333, 0.1667, 0.22], ["Si", 0.5, 0.5, 0.22], ["Si", 0.6667, 0.8333, 0.22], ["Si", 0.5, 1.0, 0.22], ["Si", 0.6667, 0.3333, 0.22], ["Si", 0.8333, 0.6667, 0.22], ["Si", 0.8333, 0.1667, 0.22], ["C", 0.1667, 0.6667, 0.2338], ["C", 0.3333, 0.0, 0.2338], ["C", 0.1667, 0.1667, 0.2338], ["C", 0.3333, 0.5, 0.2338], ["C", 0.5, 0.8333, 0.2338], ["C", 0.5, 0.3333, 0.2338], ["C", 0.6667, 0.6667, 0.2338], ["C", 0.8333, 0.0, 0.2338], ["C", 0.6667, 0.1667, 0.2338], ["C", 0.8333, 0.5, 0.2338], ["C", 0.0, 0.8333, 0.2338], ["C", 0.0, 0.3333, 0.2338], ["H", 0.1667, 0.6667, 0.2571], ["H", 0.3333, 0.0, 0.2571], ["H", 0.1667, 0.1667, 0.2571], ["H", 0.3333, 0.5, 0.2571], ["H", 0.5, 0.8333, 0.2571], ["H", 0.5, 0.3333, 0.2571], ["H", 0.6667, 0.6667, 0.2571], ["H", 0.8333, 0.0, 0.2571], ["H", 0.6667, 0.1667, 0.2571], ["H", 0.8333, 0.5, 0.2571], ["H", 0.0, 0.8333, 0.2571], ["H", 0.0, 0.3333, 0.2571], ["O", 0.9265, 0.5114, 0.7876], ["O", 0.0091, 0.491, 0.6339], ["Al", 0.3414, 0.4261, 0.8866], ["O", 0.3161, 0.2421, 0.8893], ["O", 0.5101, 0.8127, 0.6854], ["Nd", 0.3053, 0.8322, 0.6696], ["Al", 0.3208, 0.5061, 0.7599], ["O", 0.3027, 0.5042, 0.7986], ["O", 0.0067, 0.3751, 0.6794], ["O", 0.7974, 0.5418, 0.8378], ["Al", 0.8667, 0.8843, 0.8962], ["O", 0.0753, 0.8871, 0.6849], ["O", 0.6919, 0.2484, 0.8118], ["O", 0.1699, 0.112, 0.7954], ["Al", 0.3366, 0.3388, 0.6592], ["Al", 0.2604, 0.1754, 0.7619], ["Al", 0.3895, 0.6269, 0.8298], ["Al", 0.8817, 0.6385, 0.773], ["O", 0.8317, 0.1385, 0.964], ["O", 0.178, 0.3353, 0.6333], ["O", 0.308, 0.6515, 0.6353], ["O", 0.4754, 0.0855, 0.8581], ["O", 0.9661, 0.8288, 0.7709], ["O", 0.5113, 0.5702, 0.8982], ["O", 0.8551, 0.3404, 0.734], ["O", 0.2186, 0.3095, 0.7516], ["Al", 0.7158, 0.8582, 0.8324], ["O", 0.9394, 0.6459, 0.7359], ["Al", 0.5433, 0.7075, 0.9453], ["O", 0.1376, 0.5014, 0.75], ["O", 0.9079, 0.5812, 0.9117], ["O", 0.1006, 0.8366, 0.8229], ["Nd", 0.7349, 0.0074, 0.6644], ["O", 0.6709, 0.4385, 0.7238], ["Al", 0.1585, 0.4668, 0.6542], ["O", 0.9812, 0.9842, 0.635], ["Nd", 0.5848, 0.165, 0.7271], ["O", 0.6427, 0.3132, 0.9641], ["O", 0.6283, 0.8007, 0.635], ["Nd", 0.0377, 0.2381, 0.7142], ["O", 0.4991, 0.3412, 0.6757], ["Al", 0.8573, 0.4864, 0.7159], ["O", 0.824, 0.4949, 0.6791], ["Al", 0.8486, 0.4189, 0.8219], ["Al", 0.1879, 0.5133, 0.9418], ["Al", 0.6353, 0.5246, 0.8206], ["O", 0.3875, 0.0666, 0.6875], ["O", 0.3993, 0.7047, 0.7503], ["O", 0.3206, 0.754, 0.8207], ["O", 0.6451, 0.0475, 0.7592], ["Al", 0.3466, 0.8438, 0.9345], ["O", 0.1715, 0.355, 0.9651], ["O", 0.8396, 0.2019, 0.6333], ["Nd", 0.1173, 0.3073, 0.8213], ["Al", 0.4192, 0.1453, 0.8892], ["O", 0.1882, 0.6729, 0.922], ["O", 0.9251, 0.0506, 0.9142], ["O", 0.3483, 0.6606, 0.9641], ["Al", 0.0954, 0.8331, 0.7382], ["O", 0.8891, 0.9464, 0.8189], ["O", 0.1884, 0.0307, 0.7345], ["O", 0.6477, 0.9745, 0.8205], ["O", 0.4122, 0.0158, 0.8074], ["Al", 0.5673, 0.437, 0.7544], ["Nd", 0.6814, 0.5067, 0.927], ["Al", 0.8271, 0.9838, 0.9477], ["Al", 0.2378, 0.6942, 0.7446], ["O", 0.6785, 0.1992, 0.6794], ["O", 0.4816, 0.9944, 0.9633], ["O", 0.4525, 0.2493, 0.7589], ["O", 0.5248, 0.5435, 0.963], ["O", 0.3518, 0.1872, 0.6351], ["O", 0.2161, 0.4152, 0.9133], ["Nd", 0.6163, 0.7851, 0.7275], ["Al", 0.2481, 0.8495, 0.8033], ["O", 0.6729, 0.3281, 0.6339], ["O", 0.695, 0.5415, 0.7824], ["O", 0.5888, 0.6663, 0.8242], ["O", 0.5586, 0.2664, 0.9123], ["O", 0.8662, 0.6547, 0.9637], ["Nd", 0.0226, 0.6732, 0.8674], ["Al", 0.0298, 0.9351, 0.8037], ["O", 0.6313, 0.648, 0.6868], ["O", 0.8498, 0.6864, 0.6348], ["O", 0.2038, 0.7722, 0.7148], ["O", 0.497, 0.0197, 0.636], ["Al", 0.5159, 0.1921, 0.6577], ["O", 0.1708, 0.8183, 0.9629], ["Al", 0.4916, 0.1553, 0.9445], ["O", 0.4798, 0.5025, 0.6348], ["Al", 0.508, 0.1896, 0.8237], ["O", 0.8283, 0.0168, 0.7083], ["O", 0.1939, 0.7983, 0.7677], ["O", 0.9846, 0.994, 0.9654], ["Al", 0.5638, 0.7571, 0.8893], ["O", 0.2992, 0.4714, 0.8532], ["O", 0.3634, 0.0053, 0.9167], ["Al", 0.8416, 0.354, 0.6572], ["Al", 0.9997, 0.8406, 0.6499], ["O", 0.7337, 0.8558, 0.8704], ["O", 0.9927, 0.4249, 0.8401], ["O", 0.2021, 0.2066, 0.685], ["Al", 0.4977, 0.6529, 0.6617], ["O", 0.001, 0.8512, 0.8861], ["O", 0.6668, 0.8517, 0.9684], ["O", 0.1515, 0.8365, 0.6329], ["O", 0.3436, 0.1699, 0.963], ["Al", 0.218, 0.059, 0.6954], ["Al", 0.6552, 0.4975, 0.6854], ["Al", 0.4725, 0.9236, 0.8373], ["O", 0.4928, 0.5402, 0.7465], ["Al", 0.7254, 0.1155, 0.7929], ["O", 0.4996, 0.3463, 0.8263], ["Al", 0.0247, 0.6574, 0.9425], ["Al", 0.964, 0.3989, 0.7656], ["O", 0.9187, 0.2439, 0.7868], ["Nd", 0.1605, 0.1815, 0.9313], ["O", 0.3196, 0.4982, 0.6758], ["O", 0.0301, 0.5094, 0.9632], ["O", 0.4889, 0.8029, 0.9202], ["O", 0.4725, 0.7801, 0.8595], ["O", 0.725, 0.7813, 0.9233]]}, "definitions": "The barrier for holes is the channel's valence edge less the insulator's, and that for electrons is the insulator's conduction edge less the channel's. By our own rule, the glass's valence edge passes over one filled level for every 20 anions, which in oxides usually puts it 0.2 to 0.7 eV under the highest, and with nitrogen can put it further. Its conduction edge passes over up to as many empty levels that are spread over fewer than ten atoms.", "run_times": ["r²SCAN and HSE06 on the channel's crystal in our DFT code (8 atoms): 8 s on 16 vCPUs (Intel Xeon).", "melt, quench and vibrations of the glass with PET-MAD, 6 runs (115 atoms): 941 to 2,839 s each on 4 vCPUs (AMD EPYC, Intel Xeon).", "r²SCAN relaxation of the glass in our DFT code, 6 runs (115 atoms): 229 to 498 s each on 16 vCPUs (AMD EPYC, Intel Xeon).", "levels of the glass in our DFT code, once with HSE06 and twice with dielectric-dependent PBE0, 6 runs (115 atoms): 176 to 435 s each on 16 vCPUs (AMD EPYC, Intel Xeon).", "melt and quench of the insulator on the channel with PET-MAD, 10 runs (290 atoms): 1,314 to 1,888 s each on 16 vCPUs (AMD EPYC).", "r²SCAN relaxation of the stack in our DFT code, 10 runs (386 atoms): 191 to 521 s each on 16 vCPUs (AMD EPYC)."]}